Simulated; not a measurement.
{"formula": "TaVO4", "space_group": "I4_1md", "property": "lattice thermal conductivity", "of": {"temperature_K": 300}, "method": {"name": "the phonons' Boltzmann equation with three-phonon, four-phonon and isotope scattering but none by spins, and wave-like tunnelling between branches, on forces from r²SCAN+U", "program": "The DFT code, phono3py 4.13 and FourPhonon 1.3, with our own scripts for the force constants", "known_error": "In our test of r²SCAN near 300 K on 44 crystals that are bonded in three dimensions, it lay typically 13% above single crystals' measured values and 50% above polycrystals', and one in ten was off by a factor of 2. None of those was a metal or a magnet, or held hydrogen."}, "notes": ["Ta and V are ordered here on sites with like surroundings, over which a real sample may mix them at random. The conductivity is the ordered model's. Scattering by disorder is left out, so the disordered alloy's may be several times lower, above all where it mixes unlike masses.", "The conductivity is a mean over directions, for the perfect lattice as it is at 0 K, whether or not that survives to this temperature.", "The force constants were fitted to the forces in 118 randomly displaced supercells, with Born charges found by perturbation theory with PBEsol+U, on the crystal as relaxed in that, with a U of 2.4 eV on V.", "The forces are those of the ferromagnetic state that was calculated, at 0 K. Heat that the spins carry is left out, and so is their scattering of phonons. That scattering would lower the lattice's part, above all where the spins are disordered. In our test at 300 K, MnF₂, MnO and MnTe, and NiO and Fe₂O₃ with a U, came out at 0.7 to 1.4 times their measured conductivities, but Cr₂O₃ at 3.4 times.", "The strongest bonds set the cubic forces' share, which says little of a loosely held atom.", "The carriers' medians are weighted by the heat that each mode carries, and that of the free path needn't be the product of the other two. These medians follow whichever modes still carry the heat, so more scattering can raise them.", "Branches are counted from the lowest at each wavevector.", "The phonons' mesh has 686 wavevectors, and a listed mode's share of the heat is that of all its equivalent wavevectors together. The modes nearest Γ also stand for the longer waves that the mesh misses, so their shares, and those of the lowest frequencies, depend on the mesh.", "Tunnelling between branches is in the conductivity, and is left out of the shares of the heat and of the medians.", "The grains' walls are taken to scatter every phonon. The values by axis within one grain have the bulk crystal's tunnelling.", "An element's sites are numbered in the order in which the structure lists them.", "The heat capacity and the diffusivity too are the vibrations' alone.", "Wavevectors q are in the reciprocal axes of the conventional cell.", "The values leave out spin–orbit coupling.", "The remaining notes are on the crystal's structure and ground state.", "In our tests on oxides, the gap in r²SCAN with a U missed measured ones by 0.5 eV on average, and was about as often too wide as too narrow.", "r²SCAN+U can choose the wrong magnetic order, or give one to a crystal that really has none."], "structure": {"cell": {"a": 6.614, "c": 6.091}, "sites": [["Ta", "4a", 0, 0, 0], ["V", "4a", 0, 0, 0.4883], ["O", "8b", 0, 0.2991, 0.4809], ["O", "8b", 0, 0.3022, 0.9947]], "relaxed_in": "r²SCAN+U (U = 1 eV on V)", "starting_structure": "a calculated one from the Materials Project"}, "values": {"conductivity_W_per_m_K": 11, "conductivity_by_axis_W_per_m_K": {"a": 12, "b": 12, "c": 11}, "isotopically_pure_conductivity_W_per_m_K": 11, "conductivity_in_100_nm_grains_W_per_m_K": 6.7, "conductivity_by_axis_within_one_100_nm_grain_W_per_m_K": {"a": 6.9, "b": 6.9, "c": 6.4}, "frequency_below_which_heat_is_carried_in_100_nm_grains_cm-1": {"50%": 87, "90%": 277}, "percent_of_heat_by_the_lowest_three_branches_in_100_nm_grains": 60, "lattice_thermal_diffusivity_mm2_per_s": 4.0, "isochoric_heat_capacity_MJ_per_m3_K": 2.81, "heat_carriers": {"median_free_path_nm": 61, "median_speed_km_per_s": 3.2, "median_lifetime_ps": 14, "percent_of_heat_capacity_that_carries_half_the_heat": 0.69}, "frequency_below_which_heat_is_carried_cm-1": {"50%": 70, "90%": 214}, "percent_of_heat_by_frequency_cm-1": {"0 to 50": 27, "50 to 100": 43, "100 to 150": 12, "150 to 200": 6, "200 to 250": 4, "250 to 300": 3, "300 to 350": 2, "over 350": 3}, "percent_of_heat_by_branch": {"1": 32, "2": 22, "3": 22, "4": 3, "5": 5, "6": 3, "7 to 36": 14}, "modes_that_carry_the_most_heat": [{"branch": 1, "at": "q = (1/7, 0, 0)", "equivalent_wavevectors": 4, "frequency_cm-1": 18, "speed_km_per_s": 2.5, "lifetime_ps": 410, "percent_of_heat": 7.2}, {"branch": 3, "at": "q = (0, 0, 1/7)", "equivalent_wavevectors": 2, "frequency_cm-1": 57, "speed_km_per_s": 7.1, "lifetime_ps": 60, "percent_of_heat": 5.1}, {"branch": 2, "at": "q = (1/7, 0, 0)", "equivalent_wavevectors": 4, "frequency_cm-1": 26, "speed_km_per_s": 3.5, "lifetime_ps": 110, "percent_of_heat": 4.0}, {"branch": 3, "at": "q = (1/7, 0, 1/7)", "equivalent_wavevectors": 8, "frequency_cm-1": 75, "speed_km_per_s": 6.5, "lifetime_ps": 17, "percent_of_heat": 3.9}, {"branch": 3, "at": "q = (1/7, 0, 0)", "equivalent_wavevectors": 4, "frequency_cm-1": 57, "speed_km_per_s": 7.5, "lifetime_ps": 20, "percent_of_heat": 3.3}, {"branch": 2, "at": "q = (1/7, 0, 1/7)", "equivalent_wavevectors": 8, "frequency_cm-1": 45, "speed_km_per_s": 4.0, "lifetime_ps": 37, "percent_of_heat": 3.0}, {"branch": 1, "at": "q = (1/7, 0, 1/7)", "equivalent_wavevectors": 8, "frequency_cm-1": 32, "speed_km_per_s": 2.8, "lifetime_ps": 72, "percent_of_heat": 3.0}, {"branch": 1, "at": "q = (1/7, 1/7, 1/7)", "equivalent_wavevectors": 8, "frequency_cm-1": 45, "speed_km_per_s": 3.3, "lifetime_ps": 50, "percent_of_heat": 2.6}], "heat_capacity_weighted_anharmonic_linewidth_percent_of_frequency": 1.7, "cubic_forces_at_classical_thermal_displacements_percent_of_harmonic": 15, "four_phonon_percent_of_heat_carrying_phonons_scattering": 6, "tunnelling_percent_of_conductivity": 5}, "ground_state": {"method": "r²SCAN+U", "program": "dft", "energy_above_hull_meV_per_atom": 0, "magnetic_order": "ferromagnetic"}, "notes_on_the_results": {"notes": ["The conductivity would be 6% higher without four-phonon scattering, and 1% higher in the relaxation-time approximation.", "Our own correction for the longest sound waves, which phono3py's mesh samples poorly, gives 15% of the conductivity.", "Tunnelling isn't calculated again for the mean values without four-phonon scattering, with one isotope of each element and in grains, but is held at 0.51 W/(m K).", "By the fitted force constants, the lowest optical mode at Γ is 115 cm⁻¹, moving the atoms mostly perpendicular to c, with 47% of its kinetic energy on Ta, 27% on O (20% on O1) and 26% on V; and the lowest mode of the waves that double the cell, at the zone-boundary point q = (0, 0, 1), is 55 cm⁻¹, moving the atoms mostly perpendicular to c, with 86% of its kinetic energy on Ta.", "A separate calculation of its harmonic spectrum, by frozen waves, found no imaginary mode at its own wavevectors."]}, "run_times": {"this_property": ["Drawing of randomly displaced supercells: 2 s on 4 vCPUs (AMD EPYC).", "r²SCAN+U single point, 122 runs (spin-polarised): from 19 s (48 atoms, 2×2×2 k-mesh) to 1.9 min (60 atoms, 36 k-points) on 16 vCPUs, summing to 73 min.", "PBEsol+U single point, 5 runs (12 atoms, spin-polarised): from 6 s (4×4×4 k-mesh) to 14 s (7×7×7 k-mesh) on 4 vCPUs (AMD EPYC), summing to 49 s.", "PBEsol+U search for the lowest filling of the orbitals, 2 runs (12 atoms, 3×3×3 k-mesh, spin-polarised, light settings): 4 to 20 s each on 4 vCPUs (AMD EPYC).", "PBEsol+U relaxation (12 atoms, 4×4×4 k-mesh, spin-polarised, 6 steps): 14 s on 4 vCPUs (AMD EPYC).", "PBEsol+U single point with band energies, 3 runs (12 atoms, 7×7×7 k-mesh, spin-polarised): from 17 s (bands at 44 k-points) to 21 s (bands at 59 k-points) on 4 vCPUs (AMD EPYC), summing to 59 s.", "PBEsol+U DFPT permittivity and Born charges with their ground state (12 atoms, 192 k-points, 384-point k-mesh for the field's response in a reduced basis, 640-point k-mesh for the sum of the electric susceptibility, spin-polarised): 2.3 min on 16 vCPUs (AMD EPYC).", "phono3py and FourPhonon, phonon Boltzmann transport with three-phonon scattering and randomly sampled four-phonon processes, after a fit of force constants to given forces (12 atoms, 686 three-phonon q-points): 3.1 min on 16 vCPUs (Intel Xeon).", "Together these used 21 vCPU-hours."]}}